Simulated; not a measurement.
{"property": "migration barrier of a dopant or an impurity", "host": "GaAs", "host_structure": "zinc-blende", "guest": "Ge", "defect": "interstitial Ge", "charge": 2, "unpaired_electrons": 0, "choice_of_charge": "A rough first look in r²SCAN tried the charges +4, +2 and 0, and set aside +4, for which it had no lowest form that held its carriers. This one was taken as the lowest of the rest over part of the gap. It needn't be the stable one at a given Fermi level.", "definition": "The highest point of the lowest path that was found on which the guest can travel without end in at least one direction, counted from the defect's lowest form (a form is a relaxed local minimum), at a fixed charge and spin. As for diffusion in equilibrium, the path needn't pass through that form, though a guest that starts there has to get out of it first. The guest may take a host atom's site while that atom stays beside it (within 3.3 Å for the lowest form, unless the path has a lower one, and about 4.7 Å on the way, or 0.3 Å more in the larger cell). It leaves out the energy to form the defect, and any trapping at others.", "method": "Plane-wave PAW DFT in our DFT code, on the host's r²SCAN lattice, with the supercell fixed and all atoms free. Forms were relaxed from many starts and joined by climbing-image elastic bands, in r²SCAN at 420 eV, in 64 sites with 2×2×2 k-points. The search then went on from its low forms and hops in 216 sites with one mean-value k-point. In all it took 89 relaxations and 62 bands in r²SCAN. r²SCAN's barrier is from single points on the deciding structures, at 520 eV with 2×2×2 k-points. HSE06's adds to each of those the change from r²SCAN to HSE06 in the 64-site cell, where both relaxed the forms and the bands. HSE06 had no search of its own. The barrier has no spin polarisation. Single points at 420 eV, with the searches' k-points, then tested the lowest form and the highest saddle against r²SCAN's triplet and, if that lay under 2.5 eV above, against a start with opposite spins. Warnings about magnetism can come from those. A charged cell has a uniform background, and no correction, which would nearly cancel in a barrier. There is no zero-point, thermal, spin–orbit or added dispersion term.", "known_errors": "Against measured barriers of interstitials, r²SCAN missed 13 in covalent semiconductors, mostly silicon, by 0.11 eV on average (at worst 0.75 too low); 5 of H, Li and He in TiO₂, SnO₂ and In₂O₃ by 0.42 eV on average (at worst 1.15 too low); and 10 loosely measured ones, most in nitrides, by 0.43 eV on average (at worst 1.15 too low). HSE06 did about as well. None was of a halogen or in HfO₂, ZrO₂ or Al₂O₃, and a measured barrier can include trapping or be along a harder direction. The search can miss a lower form or path. A second one, with other random starts and twice the effort, moved 3 of 97 barriers by over 0.1 eV. VASP, on the same structures, came within 0.02 eV of 18 r²SCAN barriers of closed-shell defects in hosts with a gap, on average, and 0.11 at worst.", "migration_barrier_eV": {"r2SCAN": 1.35, "HSE06": 1.46}, "r2SCAN_barrier_is_for_travel": "in all three dimensions", "directions": {"about": "These are r²SCAN's as relaxed, and those by extent count from form A. Directions and planes are in the conventional cell, and stand for their equivalents, which together may span more dimensions than one path does. All but the lowest had a lighter search, and so are upper bounds.", "r2SCAN_barriers_by_extent_of_travel_eV": {"in all three dimensions": 1.31}}, "path": {"about": "Structures and energies here are r²SCAN's as relaxed, before the final single points, and energies count from form A. A letter stands for all of a form's copies by symmetry, and a hop may be taken either way. Up to five of the lowest forms are listed, with those on the path. Other atoms than those named may lie well off their sites.", "forms": {"A": {"r2SCAN_energy_eV": 0.0, "is": "Ge between the sites. Nearest to the guest are 4 Ga at 2.67 to 2.68 Å and 6 As at 2.86 to 2.88 Å."}, "B": {"r2SCAN_energy_eV": 0.15, "is": "Ge between the sites. Nearest to the guest are 4 As at 2.56 to 2.57 Å and 6 Ga at 2.97 Å."}, "C": {"r2SCAN_energy_eV": 0.39, "is": "Ge on a site of Ga, with a displaced Ga atom 2.7 Å from it. Nearest to the guest are 4 As at 2.46 to 2.53 Å and 1 Ga at 2.69 Å."}, "D": {"r2SCAN_energy_eV": 0.54, "is": "Ge on a site of Ga, with a displaced Ga atom 3.0 Å from it. Nearest to the guest are 4 As at 2.45 to 2.55 Å and 1 Ga at 3.01 Å."}, "E": {"r2SCAN_energy_eV": 0.99, "is": "Ge 0.7 Å from a site of Ga, with a displaced Ga atom 2.3 Å from it. Nearest to the guest are 1 Ga at 2.30 Å and 3 As at 2.43 to 2.44 Å."}, "F": {"r2SCAN_energy_eV": 1.2, "is": "Ge 0.5 Å from a site of As, with a displaced As atom 2.2 Å from it. Nearest to the guest are 1 As at 2.25 Å and 1 Ga at 2.45 Å."}}, "hops": [{"hop": 1, "between": ["A", "F"], "largest_moves": "Ge by 2.6 Å and As by 1.8 Å", "r2SCAN_energies_along_it_eV": [0.0, 0.15, 0.42, 0.77, 1.19, 1.31, 1.25, 1.21], "is_the_highest": true}], "a_sequence_of_hops_that_repeats": [1, 1], "at_the_highest_saddle": "Nearest to the guest are 1 As at 2.24 Å and 2 Ga at 2.45 to 2.64 Å.", "in_HSE06": "Its value is from another path than this one, which comes close in r²SCAN."}, "r2SCAN_as_relaxed_by_sites_in_the_supercell_eV": {"64": 1.37, "216": 1.31, "64, for the larger cell's form and saddle": 1.41}, "structures": {"about": "The cells are the host's r²SCAN ones. The atoms are those within 4.5 Å of the guest, in Å from it, as r²SCAN relaxed them. The saddle needn't lie beside the lowest form.", "space_group": "F-43m (216)", "conventional_cell_ang": [[5.667, 0.0, 0.0], [0.0, 5.667, 0.0], [0.0, 0.0, 5.667]], "supercell_ang": [[0.0, 0.0, 17.001], [17.001, 0.0, 0.0], [0.0, 17.001, 0.0]], "lowest_form": ["Ge 0.00 0.00 0.00", "Ga -1.54 1.54 1.55", "Ga 1.54 1.54 -1.55", "Ga -1.54 -1.55 -1.54", "Ga 1.54 -1.55 1.54", "As 0.00 2.86 0.00", "As 2.87 -0.01 0.00", "As -2.87 -0.01 0.00", "As 0.00 -0.01 -2.87", "As 0.00 -0.01 2.87", "As 0.00 -2.88 0.00"], "highest_saddle": ["Ge 0.00 0.00 0.00", "As 1.89 -0.86 0.85", "Ga -0.78 1.64 -1.64", "Ga -0.46 -1.84 1.84", "As -1.88 2.82 0.16", "As -1.88 -0.16 -2.82", "As -1.76 -0.13 3.01", "As -1.76 -3.01 0.13", "Ga 2.68 1.38 1.77", "Ga 2.68 -1.77 -1.38", "Ga -3.21 1.27 1.56", "Ga -3.21 -1.56 -1.27", "As 1.10 2.71 -2.71", "As 1.06 2.70 3.01", "As 1.06 -3.01 -2.70", "Ga -0.33 4.13 1.56", "Ga -0.33 -1.56 -4.13"]}, "warnings_in_any_run_including_those_set_aside": {"cutoff_below_recommended": "The cutoff of 420 eV is below the recommended 500 eV.", "neb_end_point": "The last end point has a residual force of 0.0846 eV/Å, so the barrier from this end point is underestimated.", "lost_moment": "An atom or the cell lost its initial magnetic moment."}, "run_times": ["a first look at one charge, with several r²SCAN relaxations side by side, in our DFT code (65 atoms): 510 s on 16 vCPUs (AMD EPYC).", "a stretch of the search, which is many r²SCAN relaxations and elastic bands, in our DFT code, 5 runs (65 atoms): 1,409 to 6,744 s each on 16 vCPUs (AMD EPYC).", "r²SCAN single point, in our DFT code, 2 runs (65 atoms): 61 to 73 s each on 16 vCPUs (AMD EPYC).", "a stretch of the search, which is many r²SCAN relaxations and elastic bands, in our DFT code, 2 runs (217 atoms): 2,111 to 6,479 s each on 32 vCPUs (AMD EPYC).", "r²SCAN single point, at the higher cutoff and on the finer mesh, in our DFT code, 5 runs (217 atoms): 607 to 754 s each on 16 vCPUs (AMD EPYC).", "relaxations in r²SCAN and then in HSE06, in our DFT code, 2 runs (65 atoms): 231 to 343 s each on 16 vCPUs (AMD EPYC).", "elastic bands in r²SCAN and then in HSE06, with their ends' relaxations, in our DFT code, 3 runs (65 atoms): 2,154 to 2,232 s each on 16 vCPUs (AMD EPYC).", "HSE06 single point, in our DFT code (65 atoms): 217 s on 16 vCPUs (AMD EPYC).", "r²SCAN single points that test a closed shell against spin-polarised states, in our DFT code (217 atoms): 614 s on 32 vCPUs (AMD EPYC).", "r²SCAN and HSE06 single points that test a closed shell against spin-polarised states, in our DFT code, 2 runs (65 atoms): 1,571 to 1,769 s each on 16 vCPUs (AMD EPYC)."]}